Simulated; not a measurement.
{"formula": "Ba7Br2Cl12", "space_group": "P-6", "property": "electric field gradients and quadrupole couplings", "method": {"name": "r²SCAN+rVV10", "program": "dft", "known_error": "In our tests on 74 crystals, 83 quadrupole couplings of various elements lay typically 10% from the measured ones, and within 25% four times in five, though small ones can be far off."}, "notes": ["The gradients are for atoms at rest. Vzz is the tensor's principal value of largest size. A coupling is the size of eQVzz/h, for the isotope's tabulated quadrupole moment Q (Stone, IAEA, INDC(NDS)-0833, 2021). A site's number counts its element's sites in the structure's order.", "The remaining notes are on the crystal's structure and ground state.", "The gap of a halide in r²SCAN+rVV10 is typically 25 to 35% too narrow, by our tests."], "caution": "Some of these results are doubtful; see the notes after them.", "values": {"sites": {"Ba1": {"Vzz_1e21_V_per_m2": 7.74, "asymmetry": 0.0, "isotope": "137Ba", "quadrupole_coupling_size_MHz": 44.2, "highest_NQR_line_MHz": 22.1}, "Ba2": {"Vzz_1e21_V_per_m2": -8.22, "asymmetry": 0.23, "isotope": "137Ba", "quadrupole_coupling_size_MHz": 46.9, "highest_NQR_line_MHz": 23.7}, "Ba3": {"Vzz_1e21_V_per_m2": -7.28, "asymmetry": 0.93, "isotope": "137Ba", "quadrupole_coupling_size_MHz": 41.5, "highest_NQR_line_MHz": 23.6}, "Br1": {"Vzz_1e21_V_per_m2": 4.31, "asymmetry": 0.0, "isotope": "79Br", "quadrupole_coupling_size_MHz": 32.2, "highest_NQR_line_MHz": 16.1}, "Br2": {"Vzz_1e21_V_per_m2": 2.97, "asymmetry": 0.0, "isotope": "79Br", "quadrupole_coupling_size_MHz": 22.2, "highest_NQR_line_MHz": 11.1}, "Cl1": {"Vzz_1e21_V_per_m2": 2.1, "asymmetry": 0.12, "Vzz_axis": "at right angles to c", "isotope": "35Cl", "quadrupole_coupling_size_MHz": 4.15, "highest_NQR_line_MHz": 2.08}, "Cl2": {"Vzz_1e21_V_per_m2": 1.6, "asymmetry": 0.18, "Vzz_axis": "at right angles to c", "isotope": "35Cl", "quadrupole_coupling_size_MHz": 3.16, "highest_NQR_line_MHz": 1.59}, "Cl3": {"Vzz_1e21_V_per_m2": 2.8, "asymmetry": 0.19, "Vzz_axis": "at right angles to c", "isotope": "35Cl", "quadrupole_coupling_size_MHz": 5.54, "highest_NQR_line_MHz": 2.79}, "Cl4": {"Vzz_1e21_V_per_m2": -2.93, "asymmetry": 0.44, "Vzz_axis": "at right angles to c (towards a neighbouring Ba)", "isotope": "35Cl", "quadrupole_coupling_size_MHz": 5.79, "highest_NQR_line_MHz": 2.99}}}, "structure": {"cell": {"a": 12.467, "c": 4.704}, "sites": [["Ba", "1a", 0, 0, 0], ["Ba", "3j", 0.4161, 0.1241, 0], ["Ba", "3k", 0.1272, 0.7118, 0.5], ["Br", "1c", "1/3", "2/3", 0], ["Br", "1f", "2/3", "1/3", 0.5], ["Cl", "3j", 0.1165, 0.2785, 0], ["Cl", "3j", 0.4335, 0.3753, 0], ["Cl", "3k", 0.0487, 0.437, 0.5], ["Cl", "3k", 0.2217, 0.127, 0.5]], "relaxed_in": "r²SCAN+rVV10", "starting_structure": "a calculated one from the Alexandria database"}, "ground_state": {"method": "r²SCAN+rVV10", "program": "dft", "energy_above_hull_meV_per_atom": 28, "magnetic_order": "none"}, "notes_on_the_results": {"notes": ["By Löwdin's projections, Cl1's p orbital along the axis of Vzz holds 1.80 electrons, and the two across it 1.83 each on average; Cl3's p orbital along the axis of Vzz holds 1.81 electrons, and the two across it 1.84 each on average; Cl4's p orbital along the axis of Vzz holds 1.86 electrons, and the two across it 1.83 each on average. These counts move charge from anions to cations, so they compare only between sites with like neighbours, and to about 0.03 electron. In our tests an imbalance of under 0.2 electron followed the gradient poorly.", "Where the asymmetry is near 1, Vzz's sign and axis say little."]}, "run_times": {"this_property": ["r²SCAN+rVV10 single point with electric field gradients (21 atoms, 72 k-points): 13 s on 16 vCPUs (AMD EPYC).", "r²SCAN+rVV10 single point (21 atoms, 72 k-points): 20 s on 16 vCPUs (AMD EPYC).", "Together these used 8.8 vCPU-minutes."]}}